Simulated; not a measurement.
{"material": "amorphous Si₀.₆La₀.₄O₁.₃₁N₀.₃₃ on Si", "family": "amorphous insulators on silicon, germanium and other cubic channels", "design": {"channel": "Si", "host": "Si", "guest": "La", "share": 0.4, "nitrogen": 0.2}, "what": "one periodic stack of amorphous Si₀.₆La₀.₄O₁.₃₁N₀.₃₃ and Si(001), with two interfaces", "formula": "La18N18O70Si115", "method": "A stack is periodic, with two abrupt interfaces on Si(001), and has no native oxide, interlayer, hydrogen or fixed charge. The insulator has just enough extra anions to take the electrons of the faces' cut bonds. The insulator was melted and quenched between the faces by the learned potential PET-MAD, with every mass set to 25 u, under restraints that keep the channel whole, its back bonds free of anions, the anions apart and the film unpolarised. Then r²SCAN relaxed it for up to about eight steps at one k-point, with the channel's inner planes held, and lined up the two sides by the potentials at their atoms. The insulator's edges are medians over 6 cells of the glass alone, which PET-MAD quenched and r²SCAN relaxed. They are from PBE0 with 1/ε∞ of exact exchange, in one snapshot of PET-MAD's zero-point and 300 K vibrations. The channel's edges are HSE06's at r²SCAN's lattice, with the valence edge raised as spin–orbit coupling raises r²SCAN's. The code is our DFT code, but for the channel's lattice and spin–orbit shift and the glass's ε∞, which are VASP's.", "check_against_measurements": {"summary": "This method failed its check, against internal photoemission from one group on 12 channels and photoemission from seven groups on silicon. Between channels, a change in the insulator's conduction edge over the channel's valence edge was 0.68 eV off (root mean square), where 0.5 was allowed and predicting no change gives 0.70. A change of insulator was 0.69 eV off for electrons, against 0.64, and 0.87 for holes, against 0.92. Without silica, both were about twice as far off as predicting no change. Against internal photoemission, the conduction edges of insulators other than silica lay 0.5 eV too low on silicon, on average, and 0.5 eV too high on germanium. Barriers for holes were 0.7 eV too high on average, and Al₂O₃'s and HfO₂'s on silicon 0.9 to 2.3 eV too high. Nine of the alloy channels weren't compared, SiGe among them. The channel's gap, which the barrier for electrons subtracts, is unchecked, as are the density, the permittivity and the bonds.", "properties": {}}, "caveats": ["The potential feels no long-range field, and it sets where the ions near the interface end up, and so the interface's dipole. Melting eight pairs again in r²SCAN moved their mean barriers by up to 0.7 eV, and the standard errors leave that out.", "A stack has a gap if r²SCAN gives it over 0.3 eV at its one k-point. The others are averaged in, and the mean is unsound if they are the majority.", "By our own rule, a cell is partly crystallised if its cations' strongest Bragg peak is over half a perfect crystal's. Glassy ones have 0.15 to 0.4 of it, and some lie between.", "The hybrid's gaps of these glasses can miss those of real films by about 2 eV either way. Silica's is 9.9 eV against a measured 8.9 (Afanas'ev and Stesmans, 2000)."], "against_photoemission": "This very pair wasn't compared. In the check's Si₀.₅₇Hf₀.₄₃O₁.₂₆N₀.₄₉ on Si, the insulator's conduction edge over the channel's valence edge is 0.38 eV above one group's measured value, and the barrier for holes is 0.60 eV above one group's measured value. Nitrogen moves the valence edge, and this design may miss by another amount.", "this_stack": {"electron_barrier_ev": 1.681, "hole_barrier_ev": 3.113, "r2scan_gap_at_one_k_point_ev": 0.042}, "mean_of_all_stacks": {"electron_barrier_ev": 2.025, "hole_barrier_ev": 2.772, "percent_with_a_gap": 70.0}, "partly_crystallised": false, "strongest_bragg_peak_of_the_cations": 0.175, "mean_atom_of_the_channel_faces": {"bonds_to_insulator_anions": 1.938, "bonds_to_insulator_cations": 0.0, "bonds_along_the_face": 0.125, "share_with_under_four_bonds": 0.0}, "largest_force_left_ev_angstrom": 0.423, "quench_ps": 13.8, "structure_from_learned_potential": {"lattice_angstrom": [[10.88, 0.0, 0.0], [0.0, 10.88, 0.0], [0.0, 0.0, 31.859]], "sites_fractional": [["Si", 0.9813, 0.9559, 0.4288], ["Si", 0.2683, 0.2664, 0.4169], ["Si", 0.0316, 0.5477, 0.4276], ["Si", 0.2013, 0.7183, 0.4338], ["Si", 0.5122, 0.0389, 0.4194], ["Si", 0.7397, 0.2248, 0.4235], ["Si", 0.4917, 0.4619, 0.4274], ["Si", 0.7526, 0.7653, 0.4256], ["Si", 0.1173, 0.385, 0.3848], ["Si", 0.3737, 0.1305, 0.3742], ["Si", 0.1225, 0.8599, 0.3835], ["Si", 0.3731, 0.6251, 0.3924], ["Si", 0.6349, 0.3726, 0.3816], ["Si", 0.8832, 0.1122, 0.3848], ["Si", 0.6169, 0.878, 0.3834], ["Si", 0.8751, 0.6314, 0.3836], ["Si", 0.9988, 0.2498, 0.3428], ["Si", 0.2441, 0.9925, 0.3409], ["Si", 0.9973, 0.7487, 0.3392], ["Si", 0.2529, 0.504, 0.3435], ["Si", 0.5066, 0.256, 0.3378], ["Si", 0.7496, 0.9989, 0.3414], ["Si", 0.4924, 0.7465, 0.3438], ["Si", 0.7544, 0.5029, 0.3412], ["Si", 0.125, 0.125, 0.2988], ["Si", 0.375, 0.375, 0.2988], ["Si", 0.125, 0.625, 0.2988], ["Si", 0.375, 0.875, 0.2988], ["Si", 0.625, 0.125, 0.2988], ["Si", 0.875, 0.375, 0.2988], ["Si", 0.625, 0.625, 0.2988], ["Si", 0.875, 0.875, 0.2988], ["Si", 0.0, 0.0, 0.2561], ["Si", 0.25, 0.25, 0.2561], ["Si", 0.0, 0.5, 0.2561], ["Si", 0.25, 0.75, 0.2561], ["Si", 0.5, 0.0, 0.2561], ["Si", 0.75, 0.25, 0.2561], ["Si", 0.5, 0.5, 0.2561], ["Si", 0.75, 0.75, 0.2561], ["Si", 0.125, 0.375, 0.2134], ["Si", 0.375, 0.125, 0.2134], ["Si", 0.125, 0.875, 0.2134], ["Si", 0.375, 0.625, 0.2134], ["Si", 0.625, 0.375, 0.2134], ["Si", 0.875, 0.125, 0.2134], ["Si", 0.625, 0.875, 0.2134], ["Si", 0.875, 0.625, 0.2134], ["Si", 0.0, 0.25, 0.1707], ["Si", 0.25, 0.0, 0.1707], ["Si", 0.0, 0.75, 0.1707], ["Si", 0.25, 0.5, 0.1707], ["Si", 0.5, 0.25, 0.1707], ["Si", 0.75, 0.0, 0.1707], ["Si", 0.5, 0.75, 0.1707], ["Si", 0.75, 0.5, 0.1707], ["Si", 0.125, 0.125, 0.1281], ["Si", 0.375, 0.375, 0.1281], ["Si", 0.125, 0.625, 0.1281], ["Si", 0.375, 0.875, 0.1281], ["Si", 0.625, 0.125, 0.1281], ["Si", 0.875, 0.375, 0.1281], ["Si", 0.625, 0.625, 0.1281], ["Si", 0.875, 0.875, 0.1281], ["Si", 0.003, 0.9976, 0.0856], ["Si", 0.247, 0.252, 0.085], ["Si", 0.9971, 0.4955, 0.0794], ["Si", 0.2542, 0.7411, 0.0865], ["Si", 0.5037, 0.0015, 0.0861], ["Si", 0.7564, 0.2446, 0.0843], ["Si", 0.5069, 0.4957, 0.0851], ["Si", 0.7476, 0.7501, 0.0847], ["Si", 0.1329, 0.3659, 0.0342], ["Si", 0.3715, 0.1204, 0.0456], ["Si", 0.1279, 0.8644, 0.0461], ["Si", 0.38, 0.6211, 0.0426], ["Si", 0.6355, 0.3737, 0.0433], ["Si", 0.8909, 0.1247, 0.0395], ["Si", 0.6286, 0.8828, 0.0417], ["Si", 0.8527, 0.6192, 0.0378], ["Si", 0.0583, 0.1943, 0.9918], ["Si", 0.2592, 0.981, 0.0044], ["Si", 0.9809, 0.7642, 0.0041], ["Si", 0.2866, 0.4772, 0.9951], ["Si", 0.4848, 0.2629, 0.007], ["Si", 0.7817, 0.9819, 0.9977], ["Si", 0.4883, 0.7675, 0.0018], ["Si", 0.7178, 0.5881, 0.9747], ["Si", 0.2623, 0.0659, 0.8688], ["O", 0.8576, 0.8685, 0.4373], ["O", 0.545, 0.1793, 0.9681], ["N", 0.2582, 0.9386, 0.8998], ["Si", 0.906, 0.5906, 0.5846], ["La", 0.0651, 0.3542, 0.86], ["La", 0.4794, 0.5289, 0.9228], ["O", 0.6743, 0.7049, 0.4628], ["O", 0.2299, 0.3099, 0.7198], ["Si", 0.4019, 0.5314, 0.5617], ["N", 0.9118, 0.3602, 0.6975], ["N", 0.0989, 0.9128, 0.5564], ["N", 0.0442, 0.9877, 0.4749], ["O", 0.7103, 0.0933, 0.5783], ["O", 0.5085, 0.4167, 0.5593], ["O", 0.9611, 0.4996, 0.4682], ["O", 0.2427, 0.526, 0.7572], ["La", 0.0056, 0.2162, 0.7436], ["Si", 0.1568, 0.9134, 0.5032], ["Si", 0.2358, 0.9764, 0.7788], ["N", 0.8179, 0.6358, 0.9374], ["O", 0.9653, 0.7871, 0.8936], ["O", 0.7128, 0.9638, 0.6809], ["O", 0.499, 0.0376, 0.6454], ["O", 0.9143, 0.8075, 0.7886], ["O", 0.5198, 0.1362, 0.817], ["O", 0.2732, 0.5382, 0.9487], ["O", 0.8919, 0.8788, 0.9823], ["O", 0.7162, 0.8944, 0.7567], ["La", 0.7084, 0.8015, 0.9082], ["O", 0.3884, 0.3601, 0.7854], ["O", 0.4129, 0.7461, 0.9051], ["O", 0.0409, 0.5753, 0.7959], ["O", 0.9619, 0.7254, 0.5973], ["Si", 0.5947, 0.0778, 0.9347], ["O", 0.3291, 0.4639, 0.5198], ["O", 0.0708, 0.1038, 0.6807], ["O", 0.4313, 0.0155, 0.4623], ["O", 0.3991, 0.3712, 0.9831], ["O", 0.5065, 0.4779, 0.6877], ["La", 0.7761, 0.471, 0.5054], ["O", 0.1279, 0.1309, 0.8711], ["N", 0.9358, 0.9082, 0.7117], ["N", 0.4316, 0.2256, 0.5139], ["O", 0.847, 0.9103, 0.5578], ["Si", 0.1635, 0.6423, 0.7802], ["O", 0.5119, 0.5516, 0.8045], ["O", 0.2991, 0.0232, 0.8205], ["O", 0.5136, 0.9623, 0.9181], ["O", 0.7249, 0.4485, 0.81], ["Si", 0.0336, 0.962, 0.6726], ["O", 0.5311, 0.8125, 0.6777], ["O", 0.3721, 0.3689, 0.4278], ["O", 0.8287, 0.3102, 0.5545], ["La", 0.2671, 0.4977, 0.67], ["O", 0.6491, 0.8719, 0.6085], ["N", 0.2663, 0.0221, 0.5216], ["N", 0.3679, 0.8725, 0.9789], ["O", 0.3229, 0.7009, 0.6985], ["Si", 0.3454, 0.1177, 0.4904], ["O", 0.0987, 0.383, 0.6357], ["O", 0.6313, 0.3007, 0.6396], ["Si", 0.4565, 0.3772, 0.5101], ["N", 0.1239, 0.758, 0.7447], ["Si", 0.8044, 0.3202, 0.8174], ["La", 0.2111, 0.6838, 0.884], ["La", 0.6019, 0.1009, 0.7565], ["La", 0.8991, 0.5485, 0.7441], ["O", 0.7126, 0.6771, 0.7928], ["O", 0.3056, 0.5165, 0.5991], ["O", 0.3678, 0.1694, 0.8803], ["La", 0.8959, 0.124, 0.5182], ["Si", 0.7015, 0.9452, 0.5681], ["N", 0.0862, 0.9987, 0.7748], ["Si", 0.0169, 0.8701, 0.7573], ["Si", 0.2522, 0.3743, 0.7649], ["O", 0.9895, 0.2309, 0.9463], ["N", 0.7388, 0.0354, 0.9478], ["O", 0.0531, 0.5611, 0.6892], ["O", 0.242, 0.7114, 0.8154], ["O", 0.4536, 0.6633, 0.5512], ["O", 0.6107, 0.1707, 0.8937], ["N", 0.0655, 0.1732, 0.5584], ["Si", 0.9601, 0.6595, 0.922], ["La", 0.0351, 0.9909, 0.9207], ["O", 0.763, 0.7157, 0.7061], ["O", 0.9356, 0.3584, 0.7971], ["Si", 0.7683, 0.8202, 0.7988], ["La", 0.5003, 0.1865, 0.5872], ["Si", 0.3831, 0.881, 0.9256], ["O", 0.0064, 0.5221, 0.5555], ["O", 0.3959, 0.3006, 0.646], ["La", 0.2996, 0.1192, 0.6743], ["O", 0.9679, 0.9485, 0.6274], ["N", 0.5882, 0.6859, 0.9676], ["La", 0.4863, 0.7874, 0.4973], ["O", 0.3215, 0.4943, 0.857], ["O", 0.2442, 0.1868, 0.4592], ["Si", 0.5902, 0.9227, 0.6519], ["O", 0.8015, 0.2647, 0.467], ["O", 0.7598, 0.2081, 0.788], ["N", 0.2321, 0.7931, 0.4791], ["N", 0.153, 0.0726, 0.9769], ["Si", 0.7853, 0.8613, 0.7096], ["O", 0.6247, 0.1297, 0.4325], ["O", 0.0313, 0.5497, 0.8965], ["O", 0.1666, 0.8868, 0.6738], ["Si", 0.2409, 0.8167, 0.7129], ["Si", 0.4245, 0.4431, 0.8257], ["Si", 0.1721, 0.0605, 0.565], ["O", 0.6391, 0.6114, 0.8713], ["La", 0.1426, 0.3783, 0.5614], ["Si", 0.9731, 0.8672, 0.5836], ["O", 0.6141, 0.924, 0.5285], ["Si", 0.9896, 0.4496, 0.6631], ["O", 0.1595, 0.3088, 0.7967], ["O", 0.6668, 0.4558, 0.9532], ["O", 0.7789, 0.6009, 0.5603], ["Si", 0.6509, 0.5717, 0.8241], ["Si", 0.5007, 0.2035, 0.86], ["N", 0.5498, 0.4521, 0.4762], ["O", 0.5119, 0.3554, 0.8562], ["La", 0.7834, 0.2837, 0.9398], ["O", 0.0505, 0.7042, 0.9622], ["O", 0.5209, 0.2367, 0.7119], ["O", 0.2688, 0.0954, 0.6032], ["O", 0.8375, 0.3011, 0.867], ["La", 0.5313, 0.6657, 0.7219], ["O", 0.8905, 0.5017, 0.6273], ["N", 0.323, 0.9335, 0.7384], ["La", 0.8321, 0.2567, 0.6193], ["O", 0.7245, 0.8816, 0.8404], ["Si", 0.5228, 0.3336, 0.6731]]}, "structure_after_r2scan": {"lattice_angstrom": [[10.88, 0.0, 0.0], [0.0, 10.88, 0.0], [0.0, 0.0, 31.859]], "sites_fractional": [["Si", 0.9801, 0.9531, 0.4306], ["Si", 0.2702, 0.2639, 0.4169], ["Si", 0.0421, 0.5385, 0.4315], ["Si", 0.1987, 0.7156, 0.4366], ["Si", 0.5137, 0.0393, 0.4208], ["Si", 0.733, 0.2305, 0.425], ["Si", 0.4904, 0.4618, 0.4283], ["Si", 0.7542, 0.7633, 0.427], ["Si", 0.1194, 0.3836, 0.3851], ["Si", 0.3757, 0.128, 0.3746], ["Si", 0.1242, 0.8597, 0.3842], ["Si", 0.371, 0.6273, 0.3921], ["Si", 0.6322, 0.3736, 0.3807], ["Si", 0.8815, 0.1146, 0.3865], ["Si", 0.6172, 0.8772, 0.3849], ["Si", 0.8784, 0.6242, 0.3876], ["Si", 0.9988, 0.2493, 0.3434], ["Si", 0.2439, 0.9923, 0.3412], ["Si", 0.9961, 0.7459, 0.3412], ["Si", 0.2528, 0.5034, 0.3434], ["Si", 0.5053, 0.2549, 0.338], ["Si", 0.7498, 0.9994, 0.3426], ["Si", 0.4934, 0.747, 0.3441], ["Si", 0.7561, 0.5039, 0.3419], ["Si", 0.125, 0.125, 0.2988], ["Si", 0.375, 0.375, 0.2988], ["Si", 0.125, 0.625, 0.2988], ["Si", 0.375, 0.875, 0.2988], ["Si", 0.625, 0.125, 0.2988], ["Si", 0.875, 0.375, 0.2988], ["Si", 0.625, 0.625, 0.2988], ["Si", 0.875, 0.875, 0.2988], ["Si", 0.0, 0.0, 0.2561], ["Si", 0.25, 0.25, 0.2561], ["Si", 0.0, 0.5, 0.2561], ["Si", 0.25, 0.75, 0.2561], ["Si", 0.5, 0.0, 0.2561], ["Si", 0.75, 0.25, 0.2561], ["Si", 0.5, 0.5, 0.2561], ["Si", 0.75, 0.75, 0.2561], ["Si", 0.125, 0.375, 0.2134], ["Si", 0.375, 0.125, 0.2134], ["Si", 0.125, 0.875, 0.2134], ["Si", 0.375, 0.625, 0.2134], ["Si", 0.625, 0.375, 0.2134], ["Si", 0.875, 0.125, 0.2134], ["Si", 0.625, 0.875, 0.2134], ["Si", 0.875, 0.625, 0.2134], ["Si", 0.0, 0.25, 0.1707], ["Si", 0.25, 0.0, 0.1707], ["Si", 0.0, 0.75, 0.1707], ["Si", 0.25, 0.5, 0.1707], ["Si", 0.5, 0.25, 0.1707], ["Si", 0.75, 0.0, 0.1707], ["Si", 0.5, 0.75, 0.1707], ["Si", 0.75, 0.5, 0.1707], ["Si", 0.125, 0.125, 0.1281], ["Si", 0.375, 0.375, 0.1281], ["Si", 0.125, 0.625, 0.1281], ["Si", 0.375, 0.875, 0.1281], ["Si", 0.625, 0.125, 0.1281], ["Si", 0.875, 0.375, 0.1281], ["Si", 0.625, 0.625, 0.1281], ["Si", 0.875, 0.875, 0.1281], ["Si", 0.0013, 0.9991, 0.0869], ["Si", 0.2441, 0.2552, 0.0858], ["Si", 0.9926, 0.4983, 0.0795], ["Si", 0.2523, 0.7434, 0.0873], ["Si", 0.5013, 0.0046, 0.0866], ["Si", 0.7544, 0.2473, 0.0852], ["Si", 0.5047, 0.4988, 0.0853], ["Si", 0.7433, 0.7534, 0.0851], ["Si", 0.1277, 0.37, 0.0355], ["Si", 0.3687, 0.1249, 0.047], ["Si", 0.1273, 0.8688, 0.0478], ["Si", 0.3774, 0.6256, 0.0433], ["Si", 0.6328, 0.3744, 0.0439], ["Si", 0.8876, 0.127, 0.0418], ["Si", 0.6261, 0.8879, 0.0421], ["Si", 0.8475, 0.6245, 0.0383], ["Si", 0.0517, 0.196, 0.9956], ["Si", 0.2558, 0.9868, 0.006], ["Si", 0.9762, 0.7736, 0.0076], ["Si", 0.2815, 0.4822, 0.9973], ["Si", 0.4805, 0.267, 0.0086], ["Si", 0.7797, 0.9892, 0.9984], ["Si", 0.4836, 0.7744, 0.003], ["Si", 0.7196, 0.6043, 0.9737], ["Si", 0.2647, 0.0669, 0.8646], ["O", 0.8572, 0.8681, 0.4395], ["O", 0.5328, 0.1838, 0.9688], ["N", 0.2541, 0.9459, 0.8996], ["Si", 0.876, 0.6187, 0.5861], ["La", 0.0692, 0.402, 0.853], ["La", 0.4705, 0.5363, 0.9251], ["O", 0.6811, 0.7045, 0.4662], ["O", 0.2339, 0.3205, 0.7163], ["Si", 0.3807, 0.5297, 0.5567], ["N", 0.907, 0.3787, 0.6965], ["N", 0.0936, 0.9198, 0.5591], ["N", 0.0451, 0.985, 0.4762], ["O", 0.7009, 0.119, 0.5748], ["O", 0.4883, 0.4171, 0.5587], ["O", 0.9964, 0.4791, 0.4753], ["O", 0.2497, 0.5371, 0.7574], ["La", 0.9922, 0.2335, 0.7417], ["Si", 0.1551, 0.912, 0.506], ["Si", 0.2391, 0.9258, 0.7841], ["N", 0.8147, 0.6641, 0.9367], ["O", 0.9972, 0.802, 0.897], ["O", 0.6994, 0.9724, 0.6851], ["O", 0.4926, 0.0448, 0.6463], ["O", 0.903, 0.7839, 0.7851], ["O", 0.5424, 0.1624, 0.8162], ["O", 0.2702, 0.5435, 0.9509], ["O", 0.8932, 0.8897, 0.9858], ["O", 0.7113, 0.8994, 0.7594], ["La", 0.6803, 0.8097, 0.9064], ["O", 0.3717, 0.356, 0.7892], ["O", 0.408, 0.7548, 0.9063], ["O", 0.0851, 0.5976, 0.8133], ["O", 0.9217, 0.7548, 0.6023], ["Si", 0.5915, 0.0883, 0.936], ["O", 0.3199, 0.4631, 0.5133], ["O", 0.0677, 0.1058, 0.6868], ["O", 0.4282, 0.0116, 0.4627], ["O", 0.3944, 0.3769, 0.9862], ["O", 0.4892, 0.4791, 0.6867], ["La", 0.7803, 0.4976, 0.5034], ["O", 0.1355, 0.1405, 0.868], ["N", 0.9275, 0.9126, 0.7138], ["N", 0.4281, 0.224, 0.5129], ["O", 0.8438, 0.9392, 0.5556], ["Si", 0.1769, 0.6564, 0.7796], ["O", 0.4905, 0.5568, 0.8058], ["O", 0.309, 0.0114, 0.8187], ["O", 0.5076, 0.9735, 0.9193], ["O", 0.6923, 0.4405, 0.8136], ["Si", 0.0215, 0.9695, 0.674], ["O", 0.5258, 0.8136, 0.6718], ["O", 0.3729, 0.3663, 0.4295], ["O", 0.8582, 0.3377, 0.5506], ["La", 0.2555, 0.4921, 0.6618], ["O", 0.6606, 0.8985, 0.6091], ["N", 0.2662, 0.0209, 0.5232], ["N", 0.3643, 0.8801, 0.98], ["O", 0.3056, 0.6947, 0.6902], ["Si", 0.342, 0.1149, 0.4902], ["O", 0.0661, 0.3864, 0.6264], ["O", 0.6223, 0.3082, 0.6389], ["Si", 0.4501, 0.3757, 0.508], ["N", 0.1063, 0.7409, 0.7407], ["Si", 0.807, 0.3441, 0.8137], ["La", 0.1997, 0.7077, 0.8779], ["La", 0.6189, 0.1196, 0.7549], ["La", 0.9094, 0.5762, 0.7372], ["O", 0.6943, 0.675, 0.7928], ["O", 0.2756, 0.5133, 0.5913], ["O", 0.3735, 0.1648, 0.8775], ["La", 0.9071, 0.1381, 0.5129], ["Si", 0.6982, 0.9701, 0.5665], ["N", 0.0887, 0.9655, 0.7843], ["Si", 0.0101, 0.8613, 0.7584], ["Si", 0.2481, 0.3829, 0.7616], ["O", 0.9781, 0.2309, 0.9508], ["N", 0.7335, 0.042, 0.9493], ["O", 0.0536, 0.5674, 0.6817], ["O", 0.2582, 0.7673, 0.8047], ["O", 0.4352, 0.663, 0.5499], ["O", 0.6097, 0.1834, 0.8952], ["N", 0.069, 0.1833, 0.5543], ["Si", 0.9625, 0.6782, 0.9249], ["La", 0.0371, 0.0141, 0.9179], ["O", 0.7532, 0.7225, 0.7074], ["O", 0.9206, 0.4173, 0.7926], ["Si", 0.761, 0.8119, 0.7983], ["La", 0.4812, 0.1897, 0.5865], ["Si", 0.3768, 0.8903, 0.9263], ["O", 0.9806, 0.5705, 0.5547], ["O", 0.3863, 0.298, 0.6456], ["La", 0.2948, 0.1123, 0.6771], ["O", 0.956, 0.9747, 0.6283], ["N", 0.583, 0.6911, 0.9694], ["La", 0.4843, 0.791, 0.4992], ["O", 0.2989, 0.5045, 0.8559], ["O", 0.241, 0.183, 0.4588], ["Si", 0.5863, 0.9323, 0.6513], ["O", 0.7943, 0.2833, 0.4669], ["O", 0.7881, 0.2245, 0.7836], ["N", 0.2297, 0.7907, 0.4818], ["N", 0.1477, 0.0779, 0.9799], ["Si", 0.7761, 0.8677, 0.7116], ["O", 0.6237, 0.1311, 0.436], ["O", 0.0308, 0.5652, 0.9004], ["O", 0.1479, 0.8856, 0.6714], ["Si", 0.2247, 0.8079, 0.7077], ["Si", 0.4062, 0.4476, 0.8272], ["Si", 0.1694, 0.068, 0.565], ["O", 0.6234, 0.6154, 0.8716], ["La", 0.1001, 0.4059, 0.5484], ["Si", 0.9607, 0.8886, 0.585], ["O", 0.6035, 0.9359, 0.5301], ["Si", 0.9755, 0.4612, 0.6575], ["O", 0.1385, 0.327, 0.7893], ["O", 0.6751, 0.468, 0.9543], ["O", 0.7478, 0.6141, 0.5616], ["Si", 0.6309, 0.5727, 0.8241], ["Si", 0.5025, 0.2151, 0.8599], ["N", 0.55, 0.4533, 0.4767], ["O", 0.4916, 0.3677, 0.8609], ["La", 0.7862, 0.2984, 0.9328], ["O", 0.045, 0.7053, 0.9679], ["O", 0.5156, 0.2424, 0.7121], ["O", 0.2599, 0.0961, 0.6053], ["O", 0.8501, 0.317, 0.8623], ["La", 0.5118, 0.6704, 0.717], ["O", 0.8675, 0.5244, 0.6277], ["N", 0.3083, 0.913, 0.7361], ["La", 0.8224, 0.2755, 0.6139], ["O", 0.7365, 0.8741, 0.8417], ["Si", 0.5125, 0.3359, 0.672]]}, "definitions": "The barrier for holes is the channel's valence edge less the insulator's, and that for electrons is the insulator's conduction edge less the channel's. By our own rule, the glass's valence edge passes over one filled level for every 20 anions, which in oxides usually puts it 0.2 to 0.7 eV under the highest, and with nitrogen can put it further. Its conduction edge passes over up to as many empty levels that are spread over fewer than ten atoms.", "run_times": ["r²SCAN and HSE06 on the channel's crystal in our DFT code (8 atoms): 26 s on 16 vCPUs (Intel Xeon).", "melt, quench and vibrations of the glass with PET-MAD, 6 runs (106 atoms): 914 to 2,128 s each on 4 vCPUs (AMD EPYC, Intel Xeon).", "r²SCAN relaxation of the glass in our DFT code, 6 runs (106 atoms): 327 to 614 s each on 16 vCPUs (AMD EPYC, Intel Xeon).", "levels of the glass in our DFT code, once with HSE06 and twice with dielectric-dependent PBE0, 6 runs (106 atoms): 244 to 851 s each on 16 vCPUs (AMD EPYC, Intel Xeon).", "melt and quench of the insulator on the channel with PET-MAD, 10 runs (221 atoms): 563 to 2,704 s each on 16 vCPUs (AMD EPYC, Intel Xeon).", "r²SCAN relaxation of the stack in our DFT code, 10 runs (221 atoms): 109 to 311 s each on 16 vCPUs (AMD EPYC, Intel Xeon)."]}